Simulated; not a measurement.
{"formula": "Pd12Pt3Zn", "space_group": "P4/mmm", "property": "orbital make-up of the electronic states", "method": {"name": "r²SCAN, with Löwdin's projections of the states", "program": "our DFT code", "known_error": "In our tests on 61 crystals, our DFT code and VASP agreed within 0.05 eV on a centre and 1 point on a share nine times in ten, but another choice of orbitals often changes a share by 10 to 60% of itself, and typically moves a centre by 0.1 eV, or by 0.3 for an early metal's d and 0.7 for a metal's p."}, "notes": ["Our DFT code projects the states on free atoms' orbitals, made orthogonal by Löwdin's method, and our own script averages over energy, so counts and shares are approximate.", "A shell's centre is the mean energy of the middle 80% of its filled states, over all its element's atoms, and its marks are the means around their 10% and 90% points. Its count includes its share of the bonds, so a formally empty shell has one too.", "In our tests against measurement (in arXiv:1505.05245 and arXiv:2007.11150), r²SCAN put the d states of Zn and Cd 1.6 to 3.2 eV too high.", "Energies are from the Fermi level, and states are counted down to −12 eV, or −17 for Zn 3d. A shell may have gaps between its marks, so its centre is a mean and needn't be a level. Weight in a distant band can pull a mark far out, and the centre too.", "Densities of states are of both spins, and are converged to about 5%, except beside narrow peaks and in dips. Those at the Fermi level are averaged over about 0.1 eV, so beside a steep edge they take in its tail.", "The rest of the states lies in shells that aren't named, such as most elements' outer s, or in no orbital, as between the atoms. Most metals' empty p shells aren't projected on, so their neighbours' counts and shares take in part of that weight.", "These states are calculated without spin–orbit coupling, which would split Pt 5d.", "The remaining notes are on the crystal's structure and ground state.", "The magnetic orders were compared without spin–orbit coupling, which is strong on Pt, and can change which is lowest."], "caution": "The crystal's structure or ground state is in some doubt; see the notes after the results.", "structure": {"cell": {"a": 3.9, "c": 15.653}, "sites": [["Pd", "1a", 0, 0, 0], ["Pd", "1b", 0, 0, 0.5], ["Pd", "2g", 0, 0, 0.2527], ["Pd", "4i", 0, 0.5, 0.1257], ["Pd", "4i", 0, 0.5, 0.3785], ["Pt", "1c", 0.5, 0.5, 0], ["Pt", "2h", 0.5, 0.5, 0.2506], ["Zn", "1d", 0.5, 0.5, 0.5]], "relaxed_in": "r²SCAN", "starting_structure": "a calculated one from the Alexandria database"}, "values": {"filled_shells": {"Pd 4d": {"electrons_per_atom": 9.3, "centre_eV": -2.65, "lower_mark_eV": -4.9, "upper_mark_eV": -0.6}, "Pt 5d": {"electrons_per_atom": 9.0, "centre_eV": -2.94, "lower_mark_eV": -5.1, "upper_mark_eV": -0.5}, "Zn 3d": {"electrons_per_atom": 10.0, "centre_eV": -6.93, "lower_mark_eV": -7.0, "upper_mark_eV": -6.3}}, "states_at_the_fermi_level_per_eV_per_atom": 1.45, "mean_states_per_eV_per_atom_in_ranges_from_the_fermi_level": {"−1.5 to 0 eV": 1.63, "−0.3 to 0 eV": 1.7, "0 to 0.3 eV": 1.03, "0 to 1.5 eV": 0.45}, "shares_at_the_fermi_level_percent": {"Pd 4d": 73, "Pt 5d": 22, "the rest": 5}, "states_at_the_fermi_level_per_eV_per_atom_of_its_element": {"Pd 4d": 1.42, "Pt 5d": 1.7, "Zn 3d": 0.01}}, "ground_state": {"method": "r²SCAN", "program": "our DFT code", "energy_above_hull_meV_per_atom": 13, "magnetic_order": "ferromagnetic", "kind_of_order_is_decided_in_this_method": false}, "notes_on_the_results": {"notes": ["Within 1.5 eV of the Fermi level the density of states, per eV and atom and averaged over about 0.1 eV, is highest (1.83) at −0.30 eV. Within 1.5 eV of the Fermi level it is lowest (0.20) at +0.95 eV.", "The remaining notes are on the crystal's structure and ground state.", "The magnetic order is undecided, since the lowest states are too close to rank with confidence. DFT often gives a metal weak moments that the real one lacks, so this one's may not be real.", "Spin–orbit coupling takes the ground state's largest spin moment from 0.37 to 0.14 μB."]}, "run_times": {"this_property": ["Our DFT code, r²SCAN single point with density of states, 2 runs (16 atoms, 1,445-point k-mesh for the density of states, spin-polarised): 97 s (784 k-points) and 2.5 min (243 k-points) on 16 vCPUs."]}}